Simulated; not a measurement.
{"formula": "PbCuAsS3", "space_group": "Pmn2_1", "property": "the band gap as a Kohn–Sham gap plus an explicit derivative discontinuity", "method": {"name": "the GLLB-SC potential, starting from the crystal as relaxed in r²SCAN", "program": "GPAW 26.7.0", "run_in": "GLLB-SC", "in_general": "Kuisma and colleagues' potential (2010) models exact exchange, and jumps when an electron is added. It runs self-consistently on the ground state's structure, in any antiferromagnetic order, without spin–orbit coupling. Against measured gaps (Tran and Blaha's list, 2017), at measured cells, ours err by 0.35 eV without bias for 29 common s–p semiconductors. They average 0.8 eV too high for 19 wide-gap insulators, and 0.9 too low for four copper(I) compounds. GPAW gives the levels and the discontinuity, and our own scripts find the band edges. Any check in JDFTx uses pseudopotentials from an atomic solver of our own, since it can't read GPAW's files."}, "values": {"band_gap_in_GLLB-SC_in_eV": 2.15, "excess_of_the_least_direct_gap_over_the_band_gap_in_GLLB-SC_in_eV": 0.03}, "structure": {"cell": {"a": 7.615, "b": 8.148, "c": 8.954}, "sites": [["Pb", "2a", 0, 0.0485, 0], ["Pb", "2a", 0, 0.419, 0.308], ["Cu", "4b", 0.239, 0.226, 0.7304], ["As", "2a", 0, -0.0002, 0.4667], ["As", "2a", 0, 0.5671, 0.8814], ["S", "2a", 0, 0.2472, 0.5828], ["S", "2a", 0, 0.7177, 0.1], ["S", "4b", 0.2249, 0.0467, 0.3039], ["S", "4b", 0.2279, 0.3953, 0.9373]], "relaxed_in": "r²SCAN", "starting_structure": "a measured one from the Crystallography Open Database"}, "notes_on_the_results": {"notes": ["Band gap in GLLB-SC, by GPAW, on the structure that r²SCAN gave: 2.15 eV, indirect, from Γ to a point near k = (0, 0.2, 0). At their nearest, the two edges' k-points lie 0.15 Å⁻¹ apart. The least direct gap is 2.18 eV, at a point near k = (0, 0.17, 0). Here k is in the reciprocal axes of the conventional cell.", "The Kohn–Sham levels lie 1.53 eV apart, and the derivative discontinuity raises the empty ones by 0.62 eV.", "Band gap in r²SCAN itself, by our DFT code in the ground state: 1.05 eV, indirect, from Γ to a point near k = (0, 0.18, 0)."]}, "run_times": {"this_calculation": ["GPAW, GLLB-SC ground state and band-edge search (24 atoms, 3×3×3 k-mesh): 18 min on 16 vCPUs (AMD EPYC)."]}}